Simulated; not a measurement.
{"material": "amorphous SiO₂/largely crystalline HfO₂ with an oxide layer of 50% Pr and 50% Ti, at 3.6×10¹⁴ cations/cm²", "family": "thinner and thicker dipole layers between amorphous silica and largely crystalline hafnia", "design": {"dopant": "Pr", "codopant": "Ti", "share": 50, "cations": 4}, "added_cations_1e14_per_cm2": {"Pr": 1.81, "Ti": 1.81}, "method": "Learned potentials made this structure. NEP89 quenched the two films, and PET-MAD relaxed them, and then, with every mass set to 25 u, melted the middle of the stack at 5000 K, held it at 3200 K for 4.5 ps, cooled it to 1400 K in 9 ps and then to 100 K, and relaxed it. r²SCAN in our DFT code at 500 eV (PAW, Γ point, dipole correction) then relaxed it for up to 12 steps, towards 0.12 eV/Å. Atoms tagged 0 stayed where the potentials put them, and those tagged 2 moved as one body. The undoped stacks' and crystalline oxides' values were calculated beforehand in our DFT code, with the same PAW files. A threshold shift is the vacuum step of a blank, which is the same stack with a layer of HfO₂, less this stack's. The learned potential is poor for open 4f shells, so it melted La in place of Pr, and only the DFT relaxation tells the two apart. There Pr is trivalent, with its 4f electrons held in the core, so their levels are left out of the gap. The blank's layer has as many cations as this one. What HSE06 adds to the blank is taken from a blank with eight. No cell was tested for whether bonds still join the silica to the hafnia.", "check_against_measurements": "At this dose the method failed its check. With La, Al and Y, mean shifts from the blank were 0.165 V off, where predicting no shift gives 0.166, though the three came out in the measured order. From the stack with no layer, which wasn't the check's zero, they were 0.05 V off. The measured values were interpolated or scaled from other doses, and the other elements and quantities are unchecked at this one. No measured shift was compared for Pr. Measured with Ti alone, in other stacks: about +0.25 V for 1 nm of its oxide (Maeng et al., Applied Physics Letters 96, 082905, 2010).", "limits": "There is no silicon channel, gate metal or fixed charge, and the layer was put at the interface by hand. The potentials have no explicit long-range electrostatics. PET-MAD's energies favour large dipoles more than r²SCAN's do, so it probably exaggerates differences between layers. The slab's free faces can set its gap. The melt's height is fixed by an assumed volume for each oxide, which the added thickness mostly repeats.", "note": "This is one small glass. Its step scatters from glass to glass by 0.6 to 1.2 V, depending on the layer, so only the mean of many is a prediction. A state's shares are as our DFT code divides it among the atoms, and another division would give other shares.", "caution": "Some of these results are doubtful; see the notes after them.", "zero_of_the_shifts": "The blank only adds HfO₂ to HfO₂, which should shift nothing, yet its vacuum step lies 0.21 ± 0.05 V from that of the stack with no layer, for an unknown cause. So the zero of these shifts is unsure by about that much, and those from the blank were mostly more negative than the measured ones.", "threshold_shift_of_all_cells_V": {"mean": -0.266, "standard_error": 0.067, "cells": 128, "mean_from_the_stack_with_no_layer": -0.053}, "r2SCAN": {"vacuum_step_hafnia_less_silica_eV": -1.444, "slab_gap_eV": 3.348, "highest_filled_state_shares": {"O": 0.94, "Si": 0.0, "Hf": 0.05, "Pr": 0.0, "Ti": 0.0}, "lowest_empty_state_shares": {"O": 0.21, "Si": 0.0, "Hf": 0.05, "Pr": 0.01, "Ti": 0.74}, "threshold_shift_V": -0.223, "largest_force_left_eV_per_angstrom": 0.097, "dopants": {"Pr": {"effective_coordination_number": 4.55, "oxygen_bond_angstrom": 2.386, "share_of_its_oxygens_on_Si": 0.33, "share_of_its_oxygens_on_Hf": 0.67}, "Ti": {"effective_coordination_number": 4.53, "oxygen_bond_angstrom": 1.908, "share_of_its_oxygens_on_Si": 0.12, "share_of_its_oxygens_on_Hf": 0.75}}, "Si_O_Si_bridges": 43, "oxygens_on_one_Si": 10, "O_O_bonds": 0}, "structure_from_the_learned_potentials": {"cell_angstrom": [10.5, 10.5, 28.0], "elements": "O O O Si O O Si O O Si Si Si O O Si Si O Si O Si O Si Si Si O O Si O Si O O O Si Si O O Si O O Si O O Si O O O O O O O O O O Si O Si Si O O Si O O O O O O O O Si O O O O O O O Hf Hf Hf Hf Hf Hf O Hf O Hf O O O O Hf O Hf O O O Hf O O Hf O O O O O O Hf Hf O O O O Hf Hf O O O O O O O O O O Hf O O O O O Hf Hf Hf Hf O Hf O Hf O O O O O Hf Pr Ti O O Pr Ti O O O O O", "tags": "10010000100000111011110111110010001010000100001011110011000110000111010121122221211111121222112222112211111121212121211121222121221122221212122111111111111", "positions_angstrom": [[0.84, 10.305, 13.134], [1.394, 6.51, 7.554], [8.62, 4.161, 5.297], [0.582, 6.876, 11.101], [8.257, 10.079, 8.836], [5.277, 7.773, 5.769], [3.845, 8.242, 6.336], [9.301, 0.424, 6.735], [5.358, 8.151, 10.361], [4.896, 7.31, 9.047], [1.675, 0.043, 8.922], [8.517, 4.153, 8.425], [9.757, 8.275, 7.468], [2.667, 0.768, 7.885], [8.404, 10.021, 10.468], [6.593, 1.869, 11.346], [5.133, 1.889, 12.098], [6.628, 7.547, 6.622], [4.109, 6.015, 9.657], [0.778, 9.951, 11.584], [3.859, 2.153, 9.912], [8.379, 7.43, 12.274], [4.367, 3.67, 6.34], [5.589, 7.576, 11.879], [9.869, 10.484, 10.974], [8.335, 8.52, 11.095], [2.433, 4.409, 15.241], [6.928, 7.227, 18.687], [2.022, 5.938, 6.172], [6.277, 7.185, 8.189], [6.98, 6.587, 12.021], [3.202, 4.806, 6.205], [3.911, 0.792, 6.875], [8.727, 9.536, 7.386], [6.413, 2.493, 9.828], [3.847, 7.892, 7.94], [1.138, 3.082, 12.986], [3.892, 2.138, 5.917], [4.679, 3.568, 7.929], [0.535, 7.675, 8.275], [0.061, 2.708, 6.466], [7.606, 2.812, 12.153], [7.195, 4.681, 5.967], [7.486, 8.92, 6.555], [1.434, 8.998, 8.518], [0.747, 5.16, 5.455], [5.764, 8.687, 12.986], [3.81, 9.864, 6.094], [0.012, 6.984, 9.619], [7.226, 0.396, 11.136], [4.286, 6.643, 12.187], [2.425, 2.277, 12.347], [7.202, 4.192, 7.505], [10.064, 4.243, 6.116], [8.6, 7.772, 13.82], [3.505, 5.689, 11.139], [5.148, 2.332, 8.857], [7.341, 6.294, 5.906], [0.371, 0.977, 8.721], [3.78, 2.577, 11.478], [1.926, 10.496, 10.544], [2.702, 7.331, 5.582], [9.688, 4.899, 7.568], [8.979, 2.593, 8.541], [5.714, 4.137, 5.489], [1.883, 5.93, 11.208], [3.877, 4.193, 11.541], [8.417, 4.697, 9.938], [9.943, 1.676, 7.59], [0.917, 8.325, 11.658], [5.21, 1.019, 7.871], [4.568, 8.014, 16.706], [10.072, 0.882, 22.703], [0.137, 3.521, 11.791], [4.933, 0.236, 15.85], [1.323, 3.275, 20.687], [3.075, 4.692, 21.168], [1.323, 2.029, 22.275], [8.329, 7.274, 22.278], [3.408, 1.409, 16.264], [6.575, 4.693, 21.168], [8.708, 8.952, 17.898], [8.58, 1.009, 14.491], [8.649, 2.712, 18.317], [9.707, 6.369, 11.946], [5.164, 8.034, 18.675], [6.873, 4.355, 18.958], [8.334, 8.523, 20.696], [8.846, 4.54, 16.786], [1.324, 5.802, 20.888], [10.076, 9.938, 21.181], [1.326, 8.524, 20.695], [0.676, 0.533, 17.804], [9.954, 4.55, 19.048], [10.079, 8.57, 22.658], [3.074, 8.572, 22.651], [8.324, 2.027, 22.273], [3.072, 3.325, 22.643], [10.042, 9.69, 16.538], [8.855, 4.287, 11.854], [10.073, 3.323, 22.648], [4.824, 0.554, 20.884], [9.922, 7.286, 18.565], [1.579, 4.436, 13.832], [3.136, 7.268, 18.829], [8.08, 0.821, 18.366], [4.918, 3.885, 18.528], [6.373, 0.711, 17.216], [4.826, 5.806, 20.88], [5.959, 9.844, 18.822], [6.572, 3.323, 22.639], [4.84, 2.101, 17.721], [3.072, 9.94, 21.177], [8.45, 5.903, 18.287], [3.079, 6.129, 22.696], [10.42, 2.028, 19.001], [8.326, 0.55, 20.889], [1.69, 0.468, 15.877], [9.968, 2.056, 16.611], [7.279, 2.482, 16.582], [3.074, 0.884, 22.699], [3.372, 3.1, 15.27], [1.322, 0.552, 20.89], [4.822, 3.28, 20.685], [6.574, 9.941, 21.177], [8.374, 7.17, 16.581], [6.576, 6.13, 22.696], [1.443, 4.46, 16.566], [8.33, 3.275, 20.687], [8.327, 5.803, 20.884], [10.436, 0.372, 14.778], [8.738, 2.842, 15.204], [4.823, 2.03, 22.269], [4.827, 7.276, 22.275], [10.075, 6.128, 22.701], [10.076, 4.69, 21.173], [4.676, 5.481, 17.439], [1.326, 7.275, 22.279], [2.232, 1.94, 17.897], [6.577, 8.572, 22.648], [2.194, 9.711, 18.432], [4.825, 8.528, 20.692], [6.572, 0.883, 22.697], [1.257, 3.578, 18.48], [9.975, 6.223, 15.307], [3.324, 6.681, 16.851], [7.355, 9.607, 16.492], [1.53, 7.34, 16.895], [6.404, 8.249, 15.076], [1.428, 8.084, 18.629], [8.904, 4.511, 13.954], [3.195, 5.838, 15.212], [3.01, 4.363, 19.101], [10.191, 9.756, 19.077], [0.305, 2.293, 14.125]]}, "structure_after_r2SCAN": {"cell_angstrom": [10.5, 10.5, 28.0], "elements": "O O O Si O O Si O O Si Si Si O O Si Si O Si O Si O Si Si Si O O Si O Si O O O Si Si O O Si O O Si O O Si O O O O O O O O O O Si O Si Si O O Si O O O O O O O O Si O O O O O O O Hf Hf Hf Hf Hf Hf O Hf O Hf O O O O Hf O Hf O O O Hf O O Hf O O O O O O Hf Hf O O O O Hf Hf O O O O O O O O O O Hf O O O O O Hf Hf Hf Hf O Hf O Hf O O O O O Hf Pr Ti O O Pr Ti O O O O O", "tags": "10010000100000111011110111110010001010000100001011110011000110000111010121122221211111121222112222112211111121212121211121222121221122221212122111111111111", "positions_angstrom": [[0.915, 10.388, 13.106], [1.394, 6.51, 7.554], [8.62, 4.161, 5.297], [0.641, 6.914, 11.091], [8.257, 10.079, 8.836], [5.277, 7.773, 5.769], [3.845, 8.242, 6.336], [9.301, 0.424, 6.735], [5.368, 8.169, 10.346], [4.896, 7.31, 9.047], [1.675, 0.043, 8.922], [8.517, 4.153, 8.425], [9.757, 8.275, 7.468], [2.667, 0.768, 7.885], [8.435, 10.051, 10.456], [6.646, 1.91, 11.328], [5.195, 1.938, 12.094], [6.628, 7.547, 6.622], [4.14, 6.011, 9.651], [0.82, 9.988, 11.573], [3.88, 2.172, 9.92], [8.436, 7.468, 12.216], [4.367, 3.67, 6.34], [5.645, 7.616, 11.866], [9.902, 10.499, 10.968], [8.363, 8.534, 11.029], [2.607, 4.648, 15.083], [7.164, 7.534, 18.567], [2.022, 5.938, 6.172], [6.277, 7.185, 8.189], [7.042, 6.614, 12.004], [3.202, 4.806, 6.205], [3.911, 0.792, 6.875], [8.727, 9.536, 7.386], [6.431, 2.503, 9.804], [3.847, 7.892, 7.94], [1.229, 3.255, 12.898], [3.892, 2.138, 5.917], [4.679, 3.568, 7.929], [0.535, 7.675, 8.275], [0.061, 2.708, 6.466], [7.668, 2.868, 12.108], [7.195, 4.681, 5.967], [7.486, 8.92, 6.555], [1.434, 8.998, 8.518], [0.747, 5.16, 5.455], [5.873, 8.75, 12.932], [3.81, 9.864, 6.094], [0.038, 6.992, 9.624], [7.28, 0.435, 11.147], [4.35, 6.684, 12.186], [2.476, 2.359, 12.322], [7.202, 4.192, 7.505], [10.064, 4.243, 6.116], [8.71, 7.868, 13.74], [3.565, 5.727, 11.148], [5.148, 2.332, 8.857], [7.341, 6.294, 5.906], [0.371, 0.977, 8.721], [3.844, 2.626, 11.475], [1.963, 10.517, 10.529], [2.702, 7.331, 5.582], [9.688, 4.899, 7.568], [8.979, 2.593, 8.541], [5.714, 4.137, 5.489], [1.949, 5.988, 11.197], [3.959, 4.236, 11.541], [8.41, 4.745, 9.91], [9.943, 1.676, 7.59], [0.956, 8.365, 11.657], [5.21, 1.019, 7.871], [4.824, 8.258, 16.554], [10.332, 1.158, 22.56], [0.215, 3.648, 11.696], [5.145, 0.509, 15.725], [1.583, 3.551, 20.544], [3.335, 4.968, 21.026], [1.582, 2.306, 22.132], [8.588, 7.55, 22.135], [3.613, 1.671, 16.119], [6.835, 4.97, 21.025], [8.916, 9.224, 17.821], [8.709, 1.201, 14.452], [8.868, 2.982, 18.24], [9.762, 6.416, 11.92], [5.385, 8.306, 18.539], [7.117, 4.657, 18.829], [8.594, 8.8, 20.553], [9.066, 4.824, 16.663], [1.584, 6.079, 20.745], [10.335, 10.215, 21.038], [1.586, 8.8, 20.552], [0.905, 0.816, 17.691], [10.207, 4.843, 18.908], [10.338, 8.847, 22.515], [3.334, 8.849, 22.508], [8.584, 2.304, 22.13], [3.332, 3.601, 22.5], [10.252, 9.962, 16.461], [8.904, 4.344, 11.803], [10.333, 3.6, 22.506], [5.083, 0.83, 20.742], [10.165, 7.578, 18.465], [1.707, 4.628, 13.699], [3.372, 7.523, 18.653], [8.253, 1.116, 18.295], [5.169, 4.153, 18.37], [6.574, 0.984, 17.102], [5.086, 6.083, 20.737], [6.152, 10.118, 18.682], [6.832, 3.6, 22.496], [5.018, 2.366, 17.6], [3.332, 10.217, 21.034], [8.687, 6.183, 18.168], [3.339, 6.406, 22.554], [10.657, 2.318, 18.884], [8.586, 0.827, 20.746], [1.882, 0.755, 15.746], [10.132, 2.292, 16.517], [7.442, 2.79, 16.535], [3.334, 1.16, 22.556], [3.567, 3.354, 15.109], [1.582, 0.828, 20.747], [5.081, 3.557, 20.542], [6.833, 10.218, 21.034], [8.614, 7.445, 16.488], [6.836, 6.407, 22.553], [1.619, 4.706, 16.404], [8.59, 3.551, 20.544], [8.586, 6.08, 20.742], [10.583, 0.59, 14.725], [8.863, 3.036, 15.129], [5.082, 2.306, 22.126], [5.087, 7.553, 22.132], [10.334, 6.405, 22.558], [10.335, 4.966, 21.03], [4.884, 5.713, 17.241], [1.586, 7.552, 22.136], [2.447, 2.224, 17.749], [6.837, 8.849, 22.506], [2.425, 9.97, 18.277], [5.085, 8.805, 20.55], [6.831, 1.16, 22.554], [1.498, 3.852, 18.358], [10.151, 6.352, 15.187], [3.55, 6.943, 16.678], [7.581, 9.894, 16.415], [1.742, 7.583, 16.745], [6.668, 8.468, 15.016], [1.648, 8.338, 18.464], [8.99, 4.675, 13.862], [3.353, 6.082, 15.05], [3.268, 4.627, 18.954], [10.418, 10.054, 18.958], [0.403, 2.504, 14.052]]}, "notes_on_the_results": {"known_limit": "Where our DFT code holds a lanthanide's 4f shell in the core, it uses pslibrary's PAW files with an added f projector. That projector was set by agreement with VASP, so a repeat in VASP isn't wholly independent. "}, "run_times": ["melt and quench of 2 cells with the learned potential PET-MAD, 64 runs (155 atoms): 2,982 to 7,378 s each on 4 vCPUs (AMD EPYC, Intel Xeon).", "r²SCAN relaxation in our DFT code, 128 runs (155 atoms): 131 to 1,157 s each on 16 vCPUs (AMD EPYC, Intel Xeon).", "HSE06 single point in our DFT code, 4 runs (155 atoms): 582 to 663 s each on 16 vCPUs (AMD EPYC)."]}